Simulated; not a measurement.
{"formula": "Ba6MgAg2", "space_group": "Immm", "property": "relaxed structure and formation energy", "method": {"name": "r²SCAN", "program": "dft", "known_error": "On alloys and other crystals with few anions or none in our tests, it missed measured formation enthalpies by 0.05 eV per atom and volumes by 1.5% on average. Its competing phases and elements may have used any of our builds. Put on one zero, their energies agreed within 0.13 meV per atom in nine of ten, but about one magnetic run in fifty ended in another state."}, "notes": ["The hull is built from a list of measured and predicted phases of these elements, in the same method. Most of those were relaxed by a learned potential and then loosely by DFT, which in a few left the potential's cell as it was.", "In our tests the cohesive energies of 22 transition metals missed by 0.4 eV per atom on average, and a compound carries its elements' errors in proportion.", "The states at the Fermi level are averaged over about 0.1 eV.", "A label such as Ba1 counts that element's sites, in the structure's order.", "The formation energy is relative to bcc Ba, hcp Mg and fcc Ag.", "Our list of phases has no other structure of this formula, so none was compared.", "r²SCAN can give a metal moments that are too large, or that the real one lacks, and can choose the wrong order."], "structure": {"cell": {"a": 11.262, "b": 11.892, "c": 12.39}, "sites": [["Ba", "8l", 0, 0.1853, 0.2431], ["Ba", "8m", 0.3147, 0, 0.3353], ["Ba", "8n", 0.2846, 0.1751, 0], ["Mg", "2a", 0, 0, 0], ["Mg", "2c", 0.5, 0.5, 0], ["Ag", "4g", 0, 0.3225, 0], ["Ag", "4j", 0.5, 0, 0.1167]], "relaxed_in": "r²SCAN", "before_relaxation": {"source": "a calculated one from the Alexandria database", "space_group": "Immm", "cell": {"a": 11.292, "b": 11.693, "c": 12.521}, "sites": [["Ba", "8l", 0, 0.1902, 0.2452], ["Ba", "8m", 0.3101, 0, 0.3312], ["Ba", "8n", 0.2808, 0.1786, 0], ["Mg", "2a", 0, 0, 0], ["Mg", "2c", 0.5, 0.5, 0], ["Ag", "4g", 0, 0.3251, 0], ["Ag", "4j", 0.5, 0, 0.117]]}}, "values": {"formation_energy_eV_per_atom": -0.131, "energy_above_hull_meV_per_atom": 3, "cohesive_energy_eV_per_atom": 2.32, "band_gap_eV": 0.0, "states_at_fermi_level_per_eV_per_atom": 0.81, "unenhanced_sommerfeld_coefficient_mJ_per_K2_per_mol_of_atoms": 1.9, "density_g_per_cm3": 4.26, "volume_Å3_per_atom": 46.09, "magnetic_order": "ferromagnetic", "kind_of_order_is_decided_in_this_method": true, "dimensions_of_bonding": 3, "is_polar": false, "nearest_neighbours_Å": {"Ag–Ag": 2.89, "Ba–Ag": 3.42, "Ba–Mg": 3.73}, "neighbours": {"Ba1": "2 Ag at 3.43 and 4.13 Å, 2 Mg at 3.73 and 3.87 Å and 9 Ba at 4.33 to 4.41 Å", "Ba2": "3 Ag (1 at 3.42 and 2 at 3.60 Å), 8 Ba at 4.08 to 4.51 Å and 1 Mg at 4.09 Å", "Ba3": "3 Ag (2 at 3.51 and 1 at 3.65 Å), 1 Mg at 3.82 Å and 7 Ba at 4.16 to 4.51 Å", "Mg1": "8 Ba (4 at 3.73 and 4 at 3.82 Å) and 2 Ag at 3.84 Å", "Mg2": "8 Ba (4 at 3.87 and 4 at 4.09 Å)", "Ag1": "8 Ba (2 at 3.43, 4 at 3.60 and 2 at 3.65 Å)", "Ag2": "1 Ag at 2.89 Å and 8 Ba (2 at 3.42, 4 at 3.51 and 2 at 4.13 Å)"}, "lowest_mixture_of_other_formulas": [{"formula": "BaAg", "space_group": "Pnma", "share_of_atoms": 0.444, "formation_energy_eV_per_atom": -0.267, "structure_is_from": "the Materials Project"}, {"formula": "Ba", "share_of_atoms": 0.389}, {"formula": "BaMg2", "space_group": "P6_3/mmc", "share_of_atoms": 0.167, "formation_energy_eV_per_atom": -0.097, "structure_is_from": "the Materials Project"}], "energy_above_that_mixture_meV_per_atom": 3}, "notes_on_the_results": {"notes": ["DFT reaches this structure both by itself and after a learned potential has taken the relaxation's first steps. No distortion of lower symmetry was looked for, except any that an order of spins or orbitals brings, so the crystal may be unstable against one."]}, "run_times": {"relaxation_and_ground_state": ["The learned potential PET-MAD, first guess at the structure, which DFT may not use (18 atoms): 13 s on 4 vCPUs (Intel Xeon).", "r²SCAN single point, 3 runs (18 atoms): from 22 s (45 k-points, light settings) to 75 s (16 k-points, spin-polarised) on 4 vCPUs (AMD EPYC), summing to 2.5 min.", "r²SCAN single point, 5 runs (spin-polarised, light settings): from 26 s (18 atoms, 48 k-points) to 4.9 min (36 atoms, 32 k-points) on 16 vCPUs (AMD EPYC), summing to 8.6 min.", "r²SCAN relaxation, 5 runs (18 atoms): from 18 s (108 k-points, 2 steps) to 2.5 min (72 k-points, spin-polarised, 7 steps) on 16 vCPUs (AMD EPYC), summing to 5.9 min.", "r²SCAN single point with band energies (18 atoms, 108 k-points, bands at 51 k-points, spin-polarised): 2.0 min on 16 vCPUs (AMD EPYC).", "Together these used 4.6 vCPU-hours."]}}